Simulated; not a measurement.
{"formula": "Sr3La3Si4", "space_group": "Amm2", "property": "relaxed structure and formation energy", "method": {"name": "r²SCAN", "program": "dft", "known_error": "On alloys and other crystals with few anions or none in our tests, it missed measured formation enthalpies by 0.05 eV per atom and volumes by 1.5% on average. Its competing phases and elements may have used any of our builds. Put on one zero, their energies agreed within 0.13 meV per atom in nine of ten, but about one magnetic run in fifty ended in another state."}, "notes": ["A learned potential took the relaxation's first steps, and DFT finished it. No distortion of lower symmetry was looked for, except any that an order of spins or orbitals brings, so the crystal may be unstable against one.", "The hull is built from a list of measured and predicted phases of these elements, in the same method. Most of those were relaxed by a learned potential and then loosely by DFT, which in a few left the potential's cell as it was.", "A label such as Sr1 counts that element's sites, in the structure's order.", "The formation energy is relative to fcc Sr (ferromagnetic in r²SCAN, unlike the real metal; the moments lower that metal by about 8 meV per Sr atom), double hcp La and diamond Si.", "Our list of phases has no other structure of this formula, so none was compared."], "caution": "Some of these results are doubtful; see the notes after them.", "structure": {"cell": {"a": 4.603, "b": 11.262, "c": 11.482}, "sites": [["Sr", "2a", 0, 0, 0], ["Sr", "4e", 0.5, 0.2479, 0.0766], ["La", "2a", 0, 0, 0.6544], ["La", "4d", 0, 0.174, 0.328], ["Si", "2b", 0.5, 0, 0.2275], ["Si", "2b", 0.5, 0, 0.437], ["Si", "4e", 0.5, 0.1085, 0.8198]], "relaxed_in": "r²SCAN", "before_relaxation": {"source": "a calculated one from the Alexandria database", "space_group": "Amm2", "cell": {"a": 4.574, "b": 11.24, "c": 11.438}, "sites": [["Sr", "2a", 0, 0, 0], ["Sr", "4e", 0.5, 0.2473, 0.0753], ["La", "2a", 0, 0, 0.6529], ["La", "4d", 0, 0.1741, 0.3278], ["Si", "2b", 0.5, 0, 0.227], ["Si", "2b", 0.5, 0, 0.438], ["Si", "4e", 0.5, 0.1096, 0.8187]]}}, "values": {"formation_energy_eV_per_atom": -0.601, "energy_above_hull_meV_per_atom": 36, "cohesive_energy_eV_per_atom": 4.19, "band_gap_eV": 0.0, "states_at_fermi_level_per_eV_per_atom": 0.23, "unenhanced_sommerfeld_coefficient_mJ_per_K2_per_mol_of_atoms": 0.54, "density_g_per_cm3": 4.42, "volume_Å3_per_atom": 29.76, "magnetic_order": "antiferromagnetic", "kind_of_order_is_decided_in_this_method": true, "net_moment_μB_per_formula_unit": 0.0, "dimensions_of_bonding": 3, "is_polar": true, "nearest_neighbours_Å": {"Si–Si": 2.41, "La–Si": 3.22, "Sr–Si": 3.23}, "neighbours": {"Sr1": "6 Si (4 at 3.33 and 2 at 3.48 Å) and 4 Sr at 3.72 Å", "Sr2": "4 Si at 3.23 to 3.34 Å, 2 Sr at 3.72 Å and 6 La (2 at 3.76, 2 at 3.77 and 2 at 3.78 Å)", "La1": "6 Si (4 at 3.22 and 2 at 3.40 Å) and 4 Sr at 3.76 Å", "La2": "6 Si (2 at 3.24, 2 at 3.27 and 2 at 3.36 Å), 4 Sr (2 at 3.77 and 2 at 3.78 Å) and 1 La at 3.92 Å", "Si1 and Si3": "1 Si at 2.41 to 2.44 Å, 4 La at 3.22 to 3.36 Å and 4 Sr at 3.23 to 3.48 Å", "Si2": "1 Si at 2.41 Å, 2 Sr at 3.26 Å and 6 La (4 at 3.27 and 2 at 3.40 Å)"}, "lowest_mixture_of_other_formulas": [{"formula": "Sr2Si", "space_group": "Pnma", "share_of_atoms": 0.45, "formation_energy_eV_per_atom": -0.463, "structure_is_from": "the Materials Project"}, {"formula": "La4Si3", "space_group": "I-43d", "share_of_atoms": 0.35, "formation_energy_eV_per_atom": -0.762, "structure_is_by_analogy": true}, {"formula": "LaSi", "space_group": "Cmcm", "share_of_atoms": 0.2, "formation_energy_eV_per_atom": -0.809, "structure_is_from": "the Materials Project"}], "energy_above_that_mixture_meV_per_atom": 36}, "notes_on_the_results": {"notes": ["The states at the Fermi level are averaged over about 0.1 eV. Its bands overlap so little that this average may be what gives it most of them, so they and the Sommerfeld coefficient are only rough.", "Only some starts reach its moments, and DFT often gives such a metal moments that the real one lacks, so this one's may not be real.", "It has no gap, as the valence and conduction bands overlap, by at least 0.15 eV."]}, "run_times": {"relaxation_and_ground_state": ["The learned potential PET-MAD, first guess at the structure, which DFT may not use (10 atoms): 16 s on 4 vCPUs (AMD EPYC).", "r²SCAN single point, 7 runs (10 atoms): from 12 s (120 k-points, light settings) to 52 s (120 k-points, spin-polarised, light settings) on 4 vCPUs (AMD EPYC), summing to 3.6 min.", "r²SCAN single point, 6 runs (spin-polarised): from 27 s (20 atoms, 60 k-points, light settings) to 73 s (10 atoms, 120 k-points, light settings) on 16 vCPUs (AMD EPYC), summing to 4.0 min.", "r²SCAN relaxation, 3 runs: from 14 s (10 atoms, 128 k-points, 4 steps) to 52 s (20 atoms, 72 k-points, spin-polarised, 4 steps) on 16 vCPUs (AMD EPYC), summing to 95 s.", "r²SCAN single point with band energies, 3 runs (20 atoms, 144 k-points, spin-polarised): from 54 s (bands at 13 k-points) to 1.8 min (bands at 102 k-points) on 16 vCPUs (AMD EPYC), summing to 3.8 min.", "Together these used 2.8 vCPU-hours."]}}